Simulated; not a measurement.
{"material": "amorphous Si₅₄Mg₄₆ oxynitride with 38% N", "nominal_atomic_percent": {"Mg": 20.05, "N": 21.44, "O": 34.97, "Si": 23.54}, "how_its_cells_were_made": "The learned potential PET-MAD-S 1.6 cooled 6 melts of about 101 atoms (starting temperature 3700 to 3900 K) at 81 to 85 K/ps, with its pressure corrected to DFT's, to 45% of their starting temperature, and then to 300 K in a few ps. VASP, in r²SCAN+rVV10 without spin, then relaxed each glass's atoms and volume at 0 K. Springs kept the hot anions from pairing. So fast a quench leaves more disorder than a real glass has, and the composition may really crystallise or unmix.", "cells": 6, "density": {"method": "The volume that VASP's r²SCAN+rVV10 gave after the learned potential's quench.", "known_error": "It was 4% from the measured density (root mean square) in 45 oxide glasses and dense films.", "g_per_cm3": 2.89}, "thermal_conductivity": {"method": "Calculated by the harmonic theory of Allen and Feldman, in r²SCAN+rVV10 without spin, by our plane-wave PAW DFT code. That relaxed each cell's atoms again at its volume, to 0.003 eV/Å, and found its force constants by perturbation theory, at 500 eV and Γ. They were interpolated to 4×4×4 wavevectors, with the long-ranged forces of the Born charges. A mode's diffusivity sums its couplings to the others by the heat flux, and we gave that sum's delta function a Gaussian's standard deviation of 1.4 to 1.5 meV, which is four spacings of the lower half of the modes. The modes have Bose–Einstein statistics, and the structure is frozen at every temperature. Anharmonicity, the long free paths of sound waves, any electrons' heat and a film's interfaces are left out.", "known_error": "It usually reads low, and it failed its check on films. For about 55 bulk oxide glasses at room temperature, it gave a median 0.8 of the measured value, and 0.65 to 1.1 for eight in ten. About a quarter of those were measured as diffusivities, which we multiplied by our own heat capacities. For 19 oxide and nitride films the median was 0.8 too, but that range was 0.5 to 1.6, and it predicted the changes between one laboratory's films no better than assuming none. In–Zn and In–Ga–Zn oxides read 0.45 to 0.75, and no oxide of Hf or Zr could be checked. Other temperatures are nearly unchecked, and the cold values can be much lower still, as Si₃N₄'s was at 100 K.", "numerical_tests": "In tests on three to fourteen oxide cells each, other k-points, a higher cutoff or HSE06 moved the value at 300 K by under 2%. Twice the atoms moved Al₂O₃'s by 2%, and SiO₂'s by −1 ± 8%. VASP's force constants, with our own sum, agreed within 3% in two cells.", "cautions": ["Some of these results are doubtful; see the notes after them."], "at_300_k_w_per_m_k": 1.22, "its_standard_error_over_the_cells": 0.03, "by_cell_at_300_k_w_per_m_k": {"1": 1.25, "2": 1.13, "3": 1.25, "4": 1.28, "5": 1.25, "6": 1.15}, "thermal_diffusivity_at_300_k_mm2_per_s": 0.535, "by_temperature_w_per_m_k": {"100 K": 0.527, "150 K": 0.796, "200 K": 0.987, "250 K": 1.12, "300 K": 1.22, "400 K": 1.34, "500 K": 1.42, "600 K": 1.46}, "notes_on_the_results": {"cautions": ["In cells 1, 4 and 6, halving or doubling the Gaussian changes the value at 100 K by 10 to 12%."]}}, "minimum_thermal_conductivity": {"method": "Cahill and Pohl's formula, for comparison, with the speeds of sound from Voigt's averages of VASP's r²SCAN+rVV10 elastic constants. For those a learned potential proposed how the ions follow a strain.", "known_error": "For about 75 oxides and nitrides, the value at 300 K was a median 1.0 times the measured one, and 0.7 to 1.6 for eight in ten. Such cells' Young's moduli average about a fifth under the measured ones, so the speeds are probably a tenth low.", "longitudinal_and_transverse_speeds_km_per_s": [7.92, 4.41], "at_300_k_w_per_m_k": 1.4, "at_high_temperature_w_per_m_k": 1.8}, "thermodynamics": {"method": "Our harmonic sums over the same r²SCAN+rVV10 modes of our DFT code, at constant volume.", "known_error": "They weren't checked against measurements. They leave out anharmonicity, expansion, the glass transition and the configurational entropy.", "heat_capacity_j_per_g_k": {"100 K": 0.244, "150 K": 0.42, "200 K": 0.569, "250 K": 0.69, "300 K": 0.787, "400 K": 0.926, "500 K": 1.01, "600 K": 1.07}, "vibrational_entropy_at_300_k_j_per_k_and_mole_of_atoms": 13.6, "zero_point_energy_mev_per_atom": 94.3}, "vibrations": {"method": "Our sums over the same harmonic r²SCAN+rVV10 modes and Allen–Feldman diffusivities of our DFT code, with the cells pooled. A participation ratio is 1 where all atoms share a mode's energy equally.", "known_error": "They weren't checked against measurements. In four cells of various glasses, VASP's wavenumbers agreed within about 5 cm⁻¹ (root mean square). So small a cell describes the lowest band poorly, and overstates a localised mode's participation ratio.", "columns": ["per cent of the modes", "their mean diffusivity in mm²/s", "per cent of the conductivity at 300 K", "their mean participation ratio at Γ", "per cent of the infrared intensity at Γ, by the Born charges of every cell"], "by_wavenumber_per_cm": {"0 to 100": [2.6, 1.373, 10.4, 0.33, 0.4], "100 to 200": [11.8, 0.744, 24.8, 0.42, 2.2], "200 to 300": [15.0, 0.632, 24.9, 0.44, 4.4], "300 to 400": [14.4, 0.532, 18.1, 0.46, 6.8], "400 to 500": [13.1, 0.413, 11.0, 0.47, 10.2], "500 to 600": [10.4, 0.303, 5.4, 0.39, 9.6], "600 to 700": [6.4, 0.199, 1.8, 0.28, 6.1], "700 to 800": [5.6, 0.162, 1.0, 0.19, 8.5], "800 to 900": [5.9, 0.168, 0.9, 0.16, 18.2], "900 to 1000": [7.4, 0.213, 1.0, 0.19, 19.1], "1000 to 1100": [4.7, 0.234, 0.6, 0.14, 8.6], "1100 to 1200": [2.2, 0.168, 0.1, 0.06, 4.7], "1200 to 1300": [0.4, 0.048, 0.0, 0.02, 1.2]}}, "dielectric_response": {"method": "Perturbation theory in r²SCAN+rVV10 by our DFT code, on a shifted 2×2×2 mesh, with the ions' part from the harmonic modes at Γ. One soft mode can dominate that part in a cell, so these are medians over every cell.", "known_error": "These weren't themselves checked against measurements. In 356 oxide cells both constants were a median 2% above those of a method in VASP, whose static constant erred by about 25% against measured oxides. That one was 1.6 to 1.8 times too high for five of nine films with much La or Zr, and only 0.4 to 0.6 of the four highest measured constants, those of Nb₂O₅, SrTa₂O₆, LaLuO₃ and a bismuth borate.", "electronic_dielectric_constant": 3.12, "static_dielectric_constant": 9.11, "mean_born_charges_e": {"Mg": 2.05, "N": -2.21, "O": -1.88, "Si": 3.06}}, "run_times": ["r²SCAN+rVV10 relaxation, perturbation theory with a field and Allen–Feldman sums in our DFT code, 6 runs (97 to 103 atoms): 367 to 457 s each on 16 vCPUs (AMD EPYC)."]}